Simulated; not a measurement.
{"series": "the step X–H + HF → X–F + H₂ (X is the site's own atom), at the dangling bonds in a stack of nitrided SiO₂ on 4H-SiC(11-20)", "what_changes": "the site", "about": "These values are gathered from the members' own records, and the series may have further members that aren't given here. A pair of members is compared in the methods that have both. The methods disagree on it if two put it in opposite orders, each by more than any stated margin, and it's otherwise too close to tell if one is within that margin. Signs are counted likewise. A percentage is null where the mean size is within the margin. Agreement between methods doesn't show that they're right.", "quantities": [{"quantity": "the barrier from the start, in eV", "methods_and_checks": ["Plane-wave PAW DFT, with waves that fade out about a cutoff of 510 eV and end at 561, the one k-point (¼, ¼, ¼) and 0.01 eV of Gaussian smearing. A learned potential proposed each route, and r²SCAN and HSE06 each relaxed its ends and its elastic band, unless a member's note says otherwise. The other hybrids are single points on HSE06's path, and the other functionals on r²SCAN's. Each member has its own lowest route, so the partner atoms can differ, as well as what the series changes. A route has a start and an end. Each is this route's own local minimum, with the reactants or the products side by side, and their lowest form can lie well under it. A site alone was relaxed once from the clean stack's structure, with no search for lower forms. Against 10 measured activation energies of H₂'s reaction with dangling bonds and of the H's loss, with zero-point terms, HSE06 was 0.35 eV off on average (16% of their size). That missed our marks, but beat predicting no change between like cases. The others' mean misses were: HISS 0.36 eV (17%), r²SCAN 0.39 eV (18%). At the Si and Ge of a channel, its barriers counted from H₂ in the gas were on average 0.33 eV too low (21%), and its energies to free an H atom 0.48 eV too high (18%). Some of the measured barriers count from H₂ dissolved in the oxide, which could move that first error by 0.1 eV (6%) either way. Those are all in Si, SiGe, SiC or SiO₂, and no other material's, passivant's or step's energy was checked."], "members": [{"member": "a dangling bond on Si, backed by two C and one N, at H162, 0.6 Å into the 4H-SiC from interface 1, 4H-SiC(11-20) under nitrided SiO₂", "note": "In HSE06 the program warned that an end may lie above its minimum, which would make the barrier from it too low. In r²SCAN another route's end, with the products placed otherwise, lies 0.36 eV under this one's, so the barrier from there is that much higher.", "HSE06": 1.28, "HISS": 1.4, "r²SCAN": 1.21, "r²SCAN+rVV10": 1.2, "RPBE": 1.11}, {"member": "a dangling bond on Si, backed by two C and one N, at H164, 0.6 Å into the 4H-SiC from interface 2, 4H-SiC(11-20) under nitrided SiO₂", "HSE06": 1.39, "HISS": 1.52, "r²SCAN": 1.32, "r²SCAN+rVV10": 1.32, "RPBE": 1.12}], "agreement": {"margin": 0.05, "all methods": {"on_each_member's_sign": {"agree": 2, "disagree": 0}, "on_each_pair's_order": {"agree": 0, "disagree": 0, "too_close_to_tell": 1}}, "HISS against HSE06": {"on_each_member's_sign": {"agree": 2, "disagree": 0}, "on_each_pair's_order": {"agree": 1, "disagree": 0}, "mean_difference": 0.125, "mean_absolute_difference_as_percent_of_the_mean_size": 9.4, "mean_absolute_difference_in_changes_between_members_as_percent_of_their_mean_size": 9.1}, "r²SCAN against HSE06": {"on_each_member's_sign": {"agree": 2, "disagree": 0}, "on_each_pair's_order": {"agree": 1, "disagree": 0}, "mean_difference": -0.07, "mean_absolute_difference_as_percent_of_the_mean_size": 5.2, "mean_absolute_difference_in_changes_between_members_as_percent_of_their_mean_size": 0.0}, "r²SCAN+rVV10 against HSE06": {"on_each_member's_sign": {"agree": 2, "disagree": 0}, "on_each_pair's_order": {"agree": 1, "disagree": 0}, "mean_difference": -0.075, "mean_absolute_difference_as_percent_of_the_mean_size": 5.6, "mean_absolute_difference_in_changes_between_members_as_percent_of_their_mean_size": 9.1}, "RPBE against HSE06": {"on_each_member's_sign": {"agree": 2, "disagree": 0}, "on_each_pair's_order": {"agree": 0, "disagree": 0, "too_close_to_tell": 1}, "mean_difference": -0.22, "mean_absolute_difference_as_percent_of_the_mean_size": 16.5, "mean_absolute_difference_in_changes_between_members_as_percent_of_their_mean_size": 90.9}}}, {"quantity": "the reverse barrier, in eV", "methods_and_checks": ["Plane-wave PAW DFT, with waves that fade out about a cutoff of 510 eV and end at 561, the one k-point (¼, ¼, ¼) and 0.01 eV of Gaussian smearing. A learned potential proposed each route, and r²SCAN and HSE06 each relaxed its ends and its elastic band, unless a member's note says otherwise. The other hybrids are single points on HSE06's path, and the other functionals on r²SCAN's. Each member has its own lowest route, so the partner atoms can differ, as well as what the series changes. A route has a start and an end. Each is this route's own local minimum, with the reactants or the products side by side, and their lowest form can lie well under it. A site alone was relaxed once from the clean stack's structure, with no search for lower forms. Against 10 measured activation energies of H₂'s reaction with dangling bonds and of the H's loss, with zero-point terms, HSE06 was 0.35 eV off on average (16% of their size). That missed our marks, but beat predicting no change between like cases. The others' mean misses were: HISS 0.36 eV (17%), r²SCAN 0.39 eV (18%). At the Si and Ge of a channel, its barriers counted from H₂ in the gas were on average 0.33 eV too low (21%), and its energies to free an H atom 0.48 eV too high (18%). Some of the measured barriers count from H₂ dissolved in the oxide, which could move that first error by 0.1 eV (6%) either way. Those are all in Si, SiGe, SiC or SiO₂, and no other material's, passivant's or step's energy was checked."], "members": [{"member": "a dangling bond on Si, backed by two C and one N, at H162, 0.6 Å into the 4H-SiC from interface 1, 4H-SiC(11-20) under nitrided SiO₂", "note": "In HSE06 the program warned that an end may lie above its minimum, which would make the barrier from it too low. In r²SCAN another route's end, with the products placed otherwise, lies 0.36 eV under this one's, so the barrier from there is that much higher.", "HSE06": 1.82, "HISS": 2.01, "r²SCAN": 1.83, "r²SCAN+rVV10": 1.82, "RPBE": 1.64}, {"member": "a dangling bond on Si, backed by two C and one N, at H164, 0.6 Å into the 4H-SiC from interface 2, 4H-SiC(11-20) under nitrided SiO₂", "HSE06": 2.01, "HISS": 2.17, "r²SCAN": 2.01, "r²SCAN+rVV10": 2.0, "RPBE": 1.88}], "agreement": {"margin": 0.05, "all methods": {"on_each_member's_sign": {"agree": 2, "disagree": 0}, "on_each_pair's_order": {"agree": 1, "disagree": 0}}, "HISS against HSE06": {"on_each_member's_sign": {"agree": 2, "disagree": 0}, "on_each_pair's_order": {"agree": 1, "disagree": 0}, "mean_difference": 0.175, "mean_absolute_difference_as_percent_of_the_mean_size": 9.1, "mean_absolute_difference_in_changes_between_members_as_percent_of_their_mean_size": 15.8}, "r²SCAN against HSE06": {"on_each_member's_sign": {"agree": 2, "disagree": 0}, "on_each_pair's_order": {"agree": 1, "disagree": 0}, "mean_difference": 0.005, "mean_absolute_difference_as_percent_of_the_mean_size": 0.3, "mean_absolute_difference_in_changes_between_members_as_percent_of_their_mean_size": 5.3}, "r²SCAN+rVV10 against HSE06": {"on_each_member's_sign": {"agree": 2, "disagree": 0}, "on_each_pair's_order": {"agree": 1, "disagree": 0}, "mean_difference": -0.005, "mean_absolute_difference_as_percent_of_the_mean_size": 0.3, "mean_absolute_difference_in_changes_between_members_as_percent_of_their_mean_size": 5.3}, "RPBE against HSE06": {"on_each_member's_sign": {"agree": 2, "disagree": 0}, "on_each_pair's_order": {"agree": 1, "disagree": 0}, "mean_difference": -0.155, "mean_absolute_difference_as_percent_of_the_mean_size": 8.1, "mean_absolute_difference_in_changes_between_members_as_percent_of_their_mean_size": 26.3}}}, {"quantity": "the reaction energy, in eV", "methods_and_checks": ["Plane-wave PAW DFT, with waves that fade out about a cutoff of 510 eV and end at 561, the one k-point (¼, ¼, ¼) and 0.01 eV of Gaussian smearing. A learned potential proposed each route, and r²SCAN and HSE06 each relaxed its ends and its elastic band, unless a member's note says otherwise. The other hybrids are single points on HSE06's path, and the other functionals on r²SCAN's. Each member has its own lowest route, so the partner atoms can differ, as well as what the series changes. A route has a start and an end. Each is this route's own local minimum, with the reactants or the products side by side, and their lowest form can lie well under it. A site alone was relaxed once from the clean stack's structure, with no search for lower forms. Against 10 measured activation energies of H₂'s reaction with dangling bonds and of the H's loss, with zero-point terms, HSE06 was 0.35 eV off on average (16% of their size). That missed our marks, but beat predicting no change between like cases. The others' mean misses were: HISS 0.36 eV (17%), r²SCAN 0.39 eV (18%). At the Si and Ge of a channel, its barriers counted from H₂ in the gas were on average 0.33 eV too low (21%), and its energies to free an H atom 0.48 eV too high (18%). Some of the measured barriers count from H₂ dissolved in the oxide, which could move that first error by 0.1 eV (6%) either way. Those are all in Si, SiGe, SiC or SiO₂, and no other material's, passivant's or step's energy was checked."], "members": [{"member": "a dangling bond on Si, backed by two C and one N, at H162, 0.6 Å into the 4H-SiC from interface 1, 4H-SiC(11-20) under nitrided SiO₂", "note": "In HSE06 the program warned that an end may lie above its minimum, which would make the barrier from it too low. In r²SCAN another route's end, with the products placed otherwise, lies 0.36 eV under this one's, so the barrier from there is that much higher.", "HSE06": -0.53, "HISS": -0.61, "r²SCAN": -0.63, "r²SCAN+rVV10": -0.62, "RPBE": -0.53}, {"member": "a dangling bond on Si, backed by two C and one N, at H164, 0.6 Å into the 4H-SiC from interface 2, 4H-SiC(11-20) under nitrided SiO₂", "HSE06": -0.61, "HISS": -0.64, "r²SCAN": -0.69, "r²SCAN+rVV10": -0.67, "RPBE": -0.76}], "agreement": {"margin": 0.05, "all methods": {"on_each_member's_sign": {"agree": 2, "disagree": 0}, "on_each_pair's_order": {"agree": 0, "disagree": 0, "too_close_to_tell": 1}}, "HISS against HSE06": {"on_each_member's_sign": {"agree": 2, "disagree": 0}, "on_each_pair's_order": {"agree": 0, "disagree": 0, "too_close_to_tell": 1}, "mean_difference": -0.055, "mean_absolute_difference_as_percent_of_the_mean_size": 9.6, "mean_absolute_difference_in_changes_between_members_as_percent_of_their_mean_size": 62.5}, "r²SCAN against HSE06": {"on_each_member's_sign": {"agree": 2, "disagree": 0}, "on_each_pair's_order": {"agree": 1, "disagree": 0}, "mean_difference": -0.09, "mean_absolute_difference_as_percent_of_the_mean_size": 15.8, "mean_absolute_difference_in_changes_between_members_as_percent_of_their_mean_size": 25.0}, "r²SCAN+rVV10 against HSE06": {"on_each_member's_sign": {"agree": 2, "disagree": 0}, "on_each_pair's_order": {"agree": 0, "disagree": 0, "too_close_to_tell": 1}, "mean_difference": -0.075, "mean_absolute_difference_as_percent_of_the_mean_size": 13.2, "mean_absolute_difference_in_changes_between_members_as_percent_of_their_mean_size": 37.5}, "RPBE against HSE06": {"on_each_member's_sign": {"agree": 2, "disagree": 0}, "on_each_pair's_order": {"agree": 1, "disagree": 0}, "mean_difference": -0.075, "mean_absolute_difference_as_percent_of_the_mean_size": 13.2, "mean_absolute_difference_in_changes_between_members_as_percent_of_their_mean_size": 187.5}}}, {"quantity": "the top's height over the separated reactants, with the site neutral, any molecule in the gas and any carrier at the band edge of 4H-SiC, in eV", "methods_and_checks": ["Plane-wave PAW DFT, with waves that fade out about a cutoff of 510 eV and end at 561, the one k-point (¼, ¼, ¼) and 0.01 eV of Gaussian smearing. A learned potential proposed each route, and r²SCAN and HSE06 each relaxed its ends and its elastic band, unless a member's note says otherwise. The other hybrids are single points on HSE06's path, and the other functionals on r²SCAN's. Each member has its own lowest route, so the partner atoms can differ, as well as what the series changes. A route has a start and an end. Each is this route's own local minimum, with the reactants or the products side by side, and their lowest form can lie well under it. A site alone was relaxed once from the clean stack's structure, with no search for lower forms. Against 10 measured activation energies of H₂'s reaction with dangling bonds and of the H's loss, with zero-point terms, HSE06 was 0.35 eV off on average (16% of their size). That missed our marks, but beat predicting no change between like cases. The others' mean misses were: HISS 0.36 eV (17%), r²SCAN 0.39 eV (18%). At the Si and Ge of a channel, its barriers counted from H₂ in the gas were on average 0.33 eV too low (21%), and its energies to free an H atom 0.48 eV too high (18%). Some of the measured barriers count from H₂ dissolved in the oxide, which could move that first error by 0.1 eV (6%) either way. Those are all in Si, SiGe, SiC or SiO₂, and no other material's, passivant's or step's energy was checked."], "members": [{"member": "a dangling bond on Si, backed by two C and one N, at H162, 0.6 Å into the 4H-SiC from interface 1, 4H-SiC(11-20) under nitrided SiO₂", "note": "In HSE06 the program warned that an end may lie above its minimum, which would make the barrier from it too low. In r²SCAN another route's end, with the products placed otherwise, lies 0.36 eV under this one's, so the barrier from there is that much higher.", "HSE06": 1.55, "HISS": 1.61, "r²SCAN": 1.27, "r²SCAN+rVV10": 1.1, "RPBE": 1.78}, {"member": "a dangling bond on Si, backed by two C and one N, at H164, 0.6 Å into the 4H-SiC from interface 2, 4H-SiC(11-20) under nitrided SiO₂", "HSE06": 2.12, "HISS": 2.16, "r²SCAN": 1.86, "r²SCAN+rVV10": 1.68, "RPBE": 2.43}], "agreement": {"margin": 0.05, "all methods": {"on_each_member's_sign": {"agree": 2, "disagree": 0}, "on_each_pair's_order": {"agree": 1, "disagree": 0}}, "HISS against HSE06": {"on_each_member's_sign": {"agree": 2, "disagree": 0}, "on_each_pair's_order": {"agree": 1, "disagree": 0}, "mean_difference": 0.05, "mean_absolute_difference_as_percent_of_the_mean_size": 2.7, "mean_absolute_difference_in_changes_between_members_as_percent_of_their_mean_size": 3.5}, "r²SCAN against HSE06": {"on_each_member's_sign": {"agree": 2, "disagree": 0}, "on_each_pair's_order": {"agree": 1, "disagree": 0}, "mean_difference": -0.27, "mean_absolute_difference_as_percent_of_the_mean_size": 14.7, "mean_absolute_difference_in_changes_between_members_as_percent_of_their_mean_size": 3.5}, "r²SCAN+rVV10 against HSE06": {"on_each_member's_sign": {"agree": 2, "disagree": 0}, "on_each_pair's_order": {"agree": 1, "disagree": 0}, "mean_difference": -0.445, "mean_absolute_difference_as_percent_of_the_mean_size": 24.3, "mean_absolute_difference_in_changes_between_members_as_percent_of_their_mean_size": 1.8}, "RPBE against HSE06": {"on_each_member's_sign": {"agree": 2, "disagree": 0}, "on_each_pair's_order": {"agree": 1, "disagree": 0}, "mean_difference": 0.27, "mean_absolute_difference_as_percent_of_the_mean_size": 14.7, "mean_absolute_difference_in_changes_between_members_as_percent_of_their_mean_size": 14.0}}}, {"quantity": "the reaction energy between the separated reactants and products, in eV", "methods_and_checks": ["Plane-wave PAW DFT, with waves that fade out about a cutoff of 510 eV and end at 561, the one k-point (¼, ¼, ¼) and 0.01 eV of Gaussian smearing. A learned potential proposed each route, and r²SCAN and HSE06 each relaxed its ends and its elastic band, unless a member's note says otherwise. The other hybrids are single points on HSE06's path, and the other functionals on r²SCAN's. Each member has its own lowest route, so the partner atoms can differ, as well as what the series changes. A route has a start and an end. Each is this route's own local minimum, with the reactants or the products side by side, and their lowest form can lie well under it. A site alone was relaxed once from the clean stack's structure, with no search for lower forms. Against 10 measured activation energies of H₂'s reaction with dangling bonds and of the H's loss, with zero-point terms, HSE06 was 0.35 eV off on average (16% of their size). That missed our marks, but beat predicting no change between like cases. The others' mean misses were: HISS 0.36 eV (17%), r²SCAN 0.39 eV (18%). At the Si and Ge of a channel, its barriers counted from H₂ in the gas were on average 0.33 eV too low (21%), and its energies to free an H atom 0.48 eV too high (18%). Some of the measured barriers count from H₂ dissolved in the oxide, which could move that first error by 0.1 eV (6%) either way. Those are all in Si, SiGe, SiC or SiO₂, and no other material's, passivant's or step's energy was checked."], "members": [{"member": "a dangling bond on Si, backed by two C and one N, at H162, 0.6 Å into the 4H-SiC from interface 1, 4H-SiC(11-20) under nitrided SiO₂", "note": "In HSE06 the program warned that an end may lie above its minimum, which would make the barrier from it too low. In r²SCAN another route's end, with the products placed otherwise, lies 0.36 eV under this one's, so the barrier from there is that much higher.", "HSE06": -1.22, "HISS": -1.28, "r²SCAN": -1.44, "r²SCAN+rVV10": -1.5, "RPBE": -1.13}, {"member": "a dangling bond on Si, backed by two C and one N, at H164, 0.6 Å into the 4H-SiC from interface 2, 4H-SiC(11-20) under nitrided SiO₂", "HSE06": -1.15, "HISS": -1.21, "r²SCAN": -1.38, "r²SCAN+rVV10": -1.44, "RPBE": -1.04}], "agreement": {"margin": 0.05, "all methods": {"on_each_member's_sign": {"agree": 2, "disagree": 0}, "on_each_pair's_order": {"agree": 1, "disagree": 0}}, "HISS against HSE06": {"on_each_member's_sign": {"agree": 2, "disagree": 0}, "on_each_pair's_order": {"agree": 1, "disagree": 0}, "mean_difference": -0.06, "mean_absolute_difference_as_percent_of_the_mean_size": 5.1, "mean_absolute_difference_in_changes_between_members_as_percent_of_their_mean_size": 0.0}, "r²SCAN against HSE06": {"on_each_member's_sign": {"agree": 2, "disagree": 0}, "on_each_pair's_order": {"agree": 1, "disagree": 0}, "mean_difference": -0.225, "mean_absolute_difference_as_percent_of_the_mean_size": 19.0, "mean_absolute_difference_in_changes_between_members_as_percent_of_their_mean_size": 14.3}, "r²SCAN+rVV10 against HSE06": {"on_each_member's_sign": {"agree": 2, "disagree": 0}, "on_each_pair's_order": {"agree": 1, "disagree": 0}, "mean_difference": -0.285, "mean_absolute_difference_as_percent_of_the_mean_size": 24.1, "mean_absolute_difference_in_changes_between_members_as_percent_of_their_mean_size": 14.3}, "RPBE against HSE06": {"on_each_member's_sign": {"agree": 2, "disagree": 0}, "on_each_pair's_order": {"agree": 1, "disagree": 0}, "mean_difference": 0.1, "mean_absolute_difference_as_percent_of_the_mean_size": 8.4, "mean_absolute_difference_in_changes_between_members_as_percent_of_their_mean_size": 28.6}}}]}